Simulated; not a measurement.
{"formula": "Cd2P6O17", "space_group": "P2_1/c", "property": "point defect", "of": {"defect": "Y on Cd's site"}, "method": {"name": "r²SCAN supercell at one k-point, searched from several starting structures in PBEsol, corrected for its size, and set against HSE06's band edges", "program": "VASP 6.6.1, with our DFT code for the band edges and the permittivity, and pydefect 0.10.1 for the correction"}, "notes": ["Only the nearest neighbours are listed, so longer bonds may be left out.", "The remaining notes are on the crystal's structure and ground state.", "The gap in r²SCAN is typically 20 to 30% too narrow, by our tests."], "caution": "Some of these results are doubtful; see the notes after them.", "structure": {"cell": {"a": 5.518, "b": 18.145, "c": 7.64, "beta": 111.66}, "sites": [["Cd", "4e", 0.4042, 0.0722, 0.6421], ["P", "4e", 0.0064, 0.0299, 0.1948], ["P", "4e", 0.2123, 0.6773, 0.0269], ["P", "4e", 0.2354, 0.6689, 0.4216], ["O", "2a", 0, 0, 0], ["O", "4e", 0.0115, 0.1178, 0.1578], ["O", "4e", 0.0136, 0.1275, 0.5345], ["O", "4e", 0.1019, 0.7402, 0.4605], ["O", "4e", 0.2392, 0.5117, 0.279], ["O", "4e", 0.2654, 0.0113, 0.3423], ["O", "4e", 0.3228, 0.6875, 0.2538], ["O", "4e", 0.442, 0.6651, 0.9751], ["O", "4e", 0.4503, 0.6396, 0.5841]], "relaxed_in": "r²SCAN", "starting_structure": "a measured one from the Crystallography Open Database"}, "values": {"stable_charges": null, "transition_levels": null, "formation_energy_with_fermi_level_at_valence_band_top_eV": null, "formation_energy_with_fermi_level_in_mid_gap_eV": null}, "ground_state": {"method": "r²SCAN", "program": "our DFT code", "energy_above_hull_meV_per_atom": 2, "magnetic_order": "none"}, "notes_on_the_results": {"notes": ["By its imaginary polar vibration the perfect crystal would distort at 0 K, and these numbers are for the undistorted form.", "Charges from +1 to −1 were calculated, in a supercell of 150 atoms whose images lie 10.9 Å apart. There, at one mean-value k-point, away from Γ, VASP relaxed eleven defect structures with PBEsol, and then, with r²SCAN, the best at each charge that the defect held. A relaxation stops, often at its first step in the second functional, once it is predicted to gain under 4 meV more in the first or 8 meV in the second, and that gain is counted. One that runs out of steps may have up to 50 meV left. The size correction (after Kumagai and Oba) uses a static permittivity taken as 4.6 to 8.6 by axis. In our DFT code's perturbation theory with r²SCAN a polar vibration is imaginary, at 31i cm⁻¹, so the crystal has no static permittivity of its own, and that vibration is taken as real and very soft.", "The band edges are HSE06's, by our DFT code, 6.4 eV apart. Aligned by the mean electrostatic potential, HSE06's valence-band top lies 0.85 eV below r²SCAN's, and its conduction-band bottom 0.38 eV above r²SCAN's, whose gap is 5.21 eV with the supercell's settings. Unless it is said below, a deep level stays put while those edges move, so its depth changes by that edge's shift.", "The defect's levels aren't settled, since at a charge of −1 a run didn't finish or didn't settle.", "The study goes on without counting those runs of the defect, so none of the numbers below is settled. As the Fermi level rises through the gap, the defect's charge goes from +1 to 0. (+1/0) lies 4.92 eV above the valence-band top and 1.52 eV below the conduction-band bottom: its electron traps itself on and around one P (one with 4 O neighbours). That comes from the closed shell's own orbital, counted from the band edge, which avoids the self-interaction that spreads such a carrier. This level moves with that edge, so HSE06's shift is no part of its depth. In our tests an electron that spreads this far over its neighbours came out up to 1 eV deeper than in HSE06, where that charge often wasn't stable. A missing state could only deepen the donor level.", "At a charge of +1, it has 6 O at 2.19 to 2.32 Å, where Cd had 6 O at 2.22 to 2.40 Å. At a charge of 0 the defect has the trapped electron. 32% of its orbital is on one P, with 57% in all on three O nearby. The P's 4 bonds to O, of 1.47 to 1.61 Å, lengthen by between 0.05 and 0.40 Å. At one O, the angle between its two bonds closes from 138° to 128°.", "Formation energy, not settled: 0.46 eV with the Fermi level in mid-gap (−2.76 eV at the valence-band top and 2.16 eV at the conduction-band bottom), under the conditions of growth that favour the defect most, with chemical potentials, counted from the elements at 0 K, of −8.91 eV for Y and −1.63 eV for Cd, in equilibrium with elemental P, solid CdP₂O₆ from the Materials Project, solid CdP₄O₁₁ from the Materials Project and solid YP₅O₁₄ from the Materials Project. Where the energy is below zero, the defect would form until it had moved the Fermi level. These energies put the crystal 2 meV per atom above its competing phases of other formulas, which is within the functional's error, so it is taken as level with them, which narrows the chemical potentials' range or fixes them.", "At a charge of 0 the defect can capture a hole from the valence-band top, which frees 4.92 eV. Its luminescence isn't settled, since its levels aren't, so these numbers are only for information. The atoms then move, by 6.1 amu^½ Å in mass-weighted distance, and give 3.52 eV to phonons, so the emission peaks at 1.40 eV. Of that relaxation, 0.30 eV is the correction for the cell's size, mostly for the ions' polarisation beyond it. The motion and its forces are only those within the cell. By the forces that set off that motion, the phonons' mean energy is 58 meV, and so the Huang–Rhys factor is 61. That makes the band 1.06 eV wide at half its height in the cold, and 1.18 eV at 300 K. The two states' parabolas cross 0.14 eV up, which is the classical barrier to capture without light. Any error in HSE06's gap passes into these energies.", "At a charge of −1 at least one starting structure didn't settle, or rearranged the whole cell, and is left out. At a charge of −1 the extra electrons spread widely from each of the search's usual starting structures that settled in PBEsol, whose conduction band lies too low. So four distorted starting structures were relaxed again at a k-point where that band lies 0.52 eV higher. The lowest structure that kept those electrons localised was relaxed in r²SCAN at the usual k-point, and kept them there too."], "on_the_method": {"known_error": "Twenty donors' levels were 0.15 eV from measured ones on average, but the seven deeper than 0.1 eV were 0.4 off and the worst 1.4; formation energies were 0.5 eV off for Schottky and Frenkel pairs, nearly all in halides, and a like calculation of neutral oxygen vacancies was 0.8 eV off."}}, "run_times": {"this_property": ["Our DFT code, r²SCAN single point (50 atoms, 16 k-points): 8 s on 16 vCPUs (AMD EPYC).", "Our DFT code, HSE06 single point with band energies (50 atoms, 10 k-points, bands at 3 k-points): 4.5 min on 32 vCPUs (Intel Xeon).", "Our DFT code, r²SCAN single point with band energies (50 atoms, 24 k-points, bands at 4 k-points): 15 s on 16 vCPUs (AMD EPYC).", "Our DFT code, r²SCAN DFPT Γ-point phonons, permittivity and Born charges with their ground state (50 atoms, 16 k-points, further k-points of its own for the field's response): 6.1 min on 16 vCPUs (Intel Xeon).", "pydefect, finite-size charge corrections, 18 runs: 2 to 6 s each on 4 vCPUs, summing to 52 s.", "Its runs, timed or not, include those on the perfect crystal, and any on an element, but not those behind its hull of competing phases."]}}